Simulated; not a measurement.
{"formula": "Na3LaTi2Nb2O12", "space_group": "C2", "property": "relaxed structure and formation energy", "method": {"name": "r²SCAN", "program": "dft", "known_error": "On oxides and halides in our tests, it missed measured formation enthalpies by 0.07 eV per atom and volumes by 1% on average. Its competing phases and elements may have used any of our builds. Put on one zero, their energies agreed within 0.13 meV per atom in nine of ten, but about one magnetic run in fifty ended in another state."}, "notes": ["A learned potential took the relaxation's first steps, and DFT finished it. No distortion of lower symmetry was looked for, except any that an order of spins or orbitals brings, so the crystal may be unstable against one.", "The hull is built from a list of measured and predicted phases of these elements, in the same method. Most of those were relaxed by a learned potential and then loosely by DFT, which in a few left the potential's cell as it was.", "In our tests the cohesive energies of 22 transition metals missed by 0.4 eV per atom on average, and a compound carries its elements' errors in proportion.", "A label such as Na1 counts that element's sites, in the structure's order.", "The relaxed crystal is itself among the listed phases, one from the Materials Project.", "The gap in r²SCAN is typically 20 to 30% too narrow, by our tests."], "values": {"formation_energy_eV_per_atom": -3.023, "energy_above_hull_meV_per_atom": 16, "cohesive_energy_eV_per_atom": 6.2, "band_gap_eV": 2.6, "gap_is_direct": false, "least_direct_gap_eV": 2.61, "density_g_per_cm3": 4.76, "volume_Å3_per_atom": 11.88, "magnetic_order": "none", "dimensions_of_bonding": 3, "is_polar": true, "nearest_neighbours_Å": {"Ti–O": 1.81, "Nb–O": 1.86, "Na–O": 2.39, "La–O": 2.44}, "neighbours": {"Na1": "12 O at 2.39 to 2.97 Å [distorted NaO₁₂ cuboctahedron]", "Na2": "12 O (6 at 2.44 to 2.65 and 6 at 3.03 to 3.09 Å) [distorted NaO₁₂ cuboctahedron]", "Na3": "10 O at 2.54 to 2.85 Å [2 more O at 3.37 Å]", "La": "12 O at 2.44 to 3.09 Å [distorted LaO₁₂ cuboctahedron]", "Ti": "6 O at 1.81 to 2.18 Å [TiO₆ octahedron, uneven bonds, angles 82 to 99°]", "Nb": "6 O at 1.86 to 2.16 Å [NbO₆ octahedron, uneven bonds, angles 81 to 98°]", "O1": "1 Ti at 1.97 Å, 1 Nb at 1.99 Å (Ti–O–Nb 159°), 1 La at 2.49 Å and 3 Na (1 at 2.58, 1 at 2.83 and 1 at 3.03 Å)", "O2": "1 Ti at 1.96 Å, 1 Nb at 1.98 Å (Ti–O–Nb 149°), 2 Na at 2.39 and 3.09 Å and 1 La at 2.61 Å", "O3": "1 Nb at 1.86 Å, 1 Ti at 2.18 Å (Nb–O–Ti 165°), 3 Na (1 at 2.54, 1 at 2.62 and 1 at 2.95 Å) and 1 La at 2.88 Å", "O4": "1 Nb at 1.91 Å, 1 Ti at 1.96 Å (Nb–O–Ti 161°) and 4 Na (2 at 2.44 to 2.57 and 2 at 2.97 to 3.09 Å)", "O5": "1 Ti at 1.81 Å, 1 Nb at 2.16 Å (Ti–O–Nb 166°), 3 Na (1 at 2.55, 1 at 2.65 and 1 at 2.94 Å) and 1 La at 2.86 Å", "O6": "1 Ti at 1.95 Å, 1 Nb at 2.06 Å (Ti–O–Nb 163°), 2 La at 2.44 and 3.09 Å and 2 Na at 2.74 and 2.85 Å"}, "shortest_distances_of_other_pairs_Å": {"Na–Nb": 3.28, "Na–Ti": 3.31, "La–Ti": 3.36, "La–Nb": 3.4, "Na–Na": 3.76, "Ti–Nb": 3.79, "Na–La": 3.84}, "lowest_mixture_of_other_formulas": [{"formula": "NaNbO3", "space_group": "R3c", "share_of_atoms": 0.5, "formation_energy_eV_per_atom": -2.741, "structure_is_from": "the Materials Project"}, {"formula": "NaLaTi2O6", "space_group": "Pmc2_1", "share_of_atoms": 0.5, "formation_energy_eV_per_atom": -3.337, "structure_is_from": "our own calculations"}], "energy_above_that_mixture_meV_per_atom": 16}, "structure": {"cell": {"a": 7.685, "b": 7.943, "c": 7.782, "beta": 90.14}, "sites": [["Na", "2a", 0, 0, 0], ["Na", "2a", 0, 0.4735, 0], ["Na", "2b", 0, 0.4676, 0.5], ["La", "2b", 0, 0.9815, 0.5], ["Ti", "4c", 0.2467, 0.7306, 0.7491], ["Nb", "4c", 0.2466, 0.7341, 0.2391], ["O", "4c", 0.0005, 0.2176, 0.2887], ["O", "4c", 0.0023, 0.7948, 0.7755], ["O", "4c", 0.2179, 0.5023, 0.2571], ["O", "4c", 0.2146, 0.2473, 0.0029], ["O", "4c", 0.2215, 0.5039, 0.7412], ["O", "4c", 0.2173, 0.7581, 0.5015]], "relaxed_in": "r²SCAN", "before_relaxation": {"source": "a calculated one from the Alexandria database", "space_group": "C2", "cell": {"a": 7.764, "b": 8.08, "c": 7.86, "beta": 90.16}, "sites": [["Na", "2a", 0, 0, 0], ["Na", "2a", 0, 0.4714, 0], ["Na", "2b", 0, 0.4625, 0.5], ["La", "2b", 0, 0.9786, 0.5], ["Ti", "4c", 0.246, 0.7292, 0.7481], ["Nb", "4c", 0.2461, 0.7333, 0.2396], ["O", "4c", 0.0008, 0.2136, 0.2894], ["O", "4c", 0.0032, 0.8008, 0.7726], ["O", "4c", 0.2121, 0.5043, 0.2567], ["O", "4c", 0.2166, 0.2488, 0.0038], ["O", "4c", 0.2172, 0.507, 0.7409], ["O", "4c", 0.2181, 0.7636, 0.5023]]}}, "notes_on_the_results": {"notes": ["Through its 12 O, Na1 shares faces with 4 Na, 2 La, 4 Ti and 4 Nb, and corners with 10 Na. Through its 12 O, Na2 shares faces with 6 Na, 4 Ti and 4 Nb, and corners with 4 Na and 8 La. Through its 10 O, Na3 shares faces with 2 Na, 3 La, 2 Ti and 2 Nb, edges with 1 La, 2 Ti and 2 Nb, and corners with 10 Na. Through its 12 O, La shares faces with 5 Na, 4 Ti and 4 Nb, an edge with 1 Na, and corners with 8 Na and 4 La. Through its 6 O, Ti shares faces with 5 Na and 2 La, an edge with 1 Na, and corners with 6 Nb. Through its 6 O, Nb shares faces with 5 Na and 2 La, an edge with 1 Na, and corners with 6 Ti.", "The formation energy is relative to bcc Na, double hcp La, ω-Ti (lower in r²SCAN than its usual form), bcc Nb and O₂ molecules.", "Another structure of this formula, one from the Materials Project in space group P2/c, lies 1 meV per atom below the crystal, which counts as a tie, and its volume is about 2% smaller.", "No moments survive from a start with parallel spins.", "The band gap is indirect, from a point near k = (0.35, 0, 0) to Γ. At their nearest, the two edges' k-points lie 0.29 Å⁻¹ apart. The least direct gap lies at Γ. Here k is in the reciprocal axes of the conventional cell."]}, "run_times": {"relaxation_and_ground_state": ["The learned potential PET-MAD, first guess at the structure, which DFT may not use (20 atoms): 23 s on 4 vCPUs (AMD EPYC).", "r²SCAN single point (20 atoms, 36 k-points, spin-polarised): 14 s on 4 vCPUs (AMD EPYC).", "r²SCAN single point (20 atoms, 150 k-points): 14 s on 16 vCPUs (Intel Xeon).", "r²SCAN relaxation (20 atoms, 36 k-points, 6 steps): 9 s on 16 vCPUs (Intel Xeon).", "r²SCAN single point with band energies (20 atoms, 36 k-points, bands at 88 k-points): 17 s on 16 vCPUs (Intel Xeon).", "r²SCAN single point with band energies (20 atoms, 36 k-points, bands at 31 k-points): 14 s on 4 vCPUs (AMD EPYC).", "Together these used 14 vCPU-minutes."]}}